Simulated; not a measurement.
{"formula": "MgFeRuP2", "space_group": "I-4m2", "property": "magnetic ground state among collinear orders", "method": {"name": "r²SCAN", "program": "dft", "known_error": "On metals of V to Ni other than oxides and halides in our tests, it told rightly whether a magnet has a net moment or is an antiferromagnet in 82 of 96, made strong magnets' net moments 14% too large on average, and gave moments to 13 of 22 that have no magnetic order. Its competing phases and elements may have used any of our builds. Put on one zero, their energies agreed within 0.13 meV per atom in nine of ten, but about one magnetic run in fifty ended in another state."}, "notes": ["The moments are spins alone, and a site's is that within a sphere whose radius is about 0.4 of its atom's shortest bond.", "r²SCAN puts the magnetic metals Cr, Fe and Co too low in energy beside many of their compounds, so one that has been made can seem unstable, most of all where that element is among its competing phases.", "Plain r²SCAN's moments in the antiferromagnetic metals that we tested were about right where the measured ones are large, but 1 to 2 μB too high where those are about 2 μB or less. Plain r²SCAN also gives moments, small or large, to many metals that have no magnetic order."], "caution": "Some of these results are doubtful; see the notes after them.", "structure": {"cell": {"a": 3.918, "c": 9.083}, "sites": [["Mg", "2a", 0, 0, 0], ["Fe", "2c", 0, 0.5, 0.25], ["Ru", "2d", 0, 0.5, 0.75], ["P", "4e", 0, 0, 0.3764]], "relaxed_in": "r²SCAN", "starting_structure": "a calculated one from the Alexandria database"}, "values": {"magnetic_order": "antiferromagnetic", "kind_of_order_is_decided_in_this_method": true, "net_moment_μB_per_formula_unit": 0.0, "site_moments_μB": {"Fe": [1.18, -1.18], "P": [0.03, -0.03, 0.0]}, "list_of_orders": [{"order": "parallel spins (0.5 μB on Fe)", "energy_meV_per_magnetic_atom": -5.7}, {"order": "no moments", "energy_meV_per_magnetic_atom": 0}]}, "ground_state": {"method": "r²SCAN", "program": "dft", "energy_above_hull_meV_per_atom": 78}, "notes_on_the_results": {"notes": ["By their coarse meshes of k-points, the list's energies can be several meV off.", "Spins are opposed in half of the Fe–Fe pairs at 3.92 Å and in half at 5.32 Å. The spins form alternating (101) layers, 3.6 Å apart.", "This is the lowest state found from seven collinear starts. The list's distances and energies, per Fe, are from rougher runs with fewer k-points, on the structure relaxed from parallel spins. With the two compared states relaxed and with the full k-points, this state lies 21 meV per Fe below the state without moments."]}}